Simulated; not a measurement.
{"formula": "Na3Tl3MnCl8", "space_group": "R-3m", "property": "relaxed structure and formation energy", "method": {"name": "r²SCAN+U+rVV10 (U = 1.7 eV on Mn)", "program": "our DFT code", "known_error": "On oxides and halides with a U in our tests, it missed measured formation enthalpies by 0.03 eV per atom and volumes by 2% on average. Its competing phases and elements may have used any of our builds. Put on one zero, their energies agreed within 0.13 meV per atom in nine of ten, but about one magnetic run in fifty ended in another state."}, "notes": ["A learned potential took the relaxation's first steps, and DFT finished it. No distortion of lower symmetry was looked for, except any that an order of spins or orbitals brings, so the crystal may be unstable against one.", "The values with spin–orbit coupling rest on a further run, with no atom moved and the spins started along c. All the others leave it out. In our tests on six compounds, our DFT code and VASP differed by 0.01 eV per atom on average in the coupling's effect on the formation energy.", "The hull is built from a list of measured and predicted phases of these elements, in the same method. Most of those were relaxed by a learned potential and then loosely by DFT, which in a few left the potential's cell as it was.", "The energies of the metals with a U, and of O₂, F₂ and Cl₂, each have a shift that is fitted to measured formation enthalpies.", "A label such as Cl1 counts that element's sites, in the structure's order.", "The formation energy is relative to bcc Na, hcp Tl, Mn's fitted energy and Cl₂'s fitted energy.", "Our list of phases has no other structure of this formula, so none was compared.", "Its gap is called direct or indirect in the zone of the magnetic cell, which is twice as large as the crystal's primitive cell and folds its bands.", "In our tests on five chlorides and bromides, the gap in r²SCAN with a U was up to 1.5 eV too narrow.", "With spin–orbit coupling a gap in r²SCAN+U+rVV10 is usually too narrow, so it needn't be nearer the real one than the gap without.", "r²SCAN+U+rVV10 can choose the wrong magnetic order, or give one to a crystal that really has none."], "caution": "Some of these results are doubtful; see the notes after them.", "structure": {"cell": {"a": 7.989, "c": 22.167}, "sites": [["Na", "9d", 0.5, 0, 0.5], ["Tl", "9e", 0.5, 0, 0], ["Mn", "3b", 0, 0, 0.5], ["Cl", "6c", 0, 0, 0.2359], ["Cl", "18h", 0.1539, 0.8461, 0.5651]], "relaxed_in": "r²SCAN+U+rVV10 (U = 1.7 eV on Mn)", "before_relaxation": {"source": "a calculated one from the Alexandria database", "space_group": "R-3m", "cell": {"a": 8.235, "c": 22.267}, "sites": [["Na", "9d", 0.5, 0, 0.5], ["Tl", "9e", 0.5, 0, 0], ["Mn", "3b", 0, 0, 0.5], ["Cl", "6c", 0, 0, 0.2362], ["Cl", "18h", 0.1502, 0.8498, 0.5646]]}}, "values": {"formation_energy_eV_per_atom": -1.6, "energy_above_hull_meV_per_atom": 39, "band_gap_eV": 3.23, "gap_is_direct": false, "least_direct_gap_eV": 3.29, "density_g_per_cm3": 4.15, "volume_Å3_per_atom": 27.23, "magnetic_order": "antiferromagnetic", "kind_of_order_is_decided_in_this_method": false, "net_moment_μB_per_formula_unit": 0.0, "formation_energy_with_spin_orbit_eV_per_atom": -1.564, "band_gap_with_spin_orbit_eV": 3.06, "dimensions_of_bonding": 3, "is_polar": false, "nearest_neighbours_Å": {"Mn–Cl": 2.57, "Na–Cl": 2.77, "Tl–Cl": 3.16}, "neighbours": {"Na": "6 Cl (2 at 2.77 and 4 at 2.80 Å) [NaCl₆ octahedron, angles 80 to 100°]", "Tl": "6 Cl at 3.16 Å [TlCl₆ octahedron, angles 71 to 109°]", "Mn": "6 Cl at 2.57 Å [MnCl₆ octahedron]", "Cl1": "3 Na at 2.77 Å and 3 Tl at 3.16 Å", "Cl2": "1 Mn at 2.57 Å, 2 Na at 2.80 Å and 2 Tl at 3.16 Å"}, "shortest_distances_of_other_pairs_Å": {"Na–Na": 3.99, "Na–Mn": 3.99, "Tl–Tl": 3.99}, "lowest_mixture_of_other_formulas": [{"formula": "NaCl", "space_group": "Fm-3m", "share_of_atoms": 0.4, "formation_energy_eV_per_atom": -2.091, "structure_is_from": "the Materials Project"}, {"formula": "TlMnCl3", "space_group": "Pnma", "share_of_atoms": 0.333, "formation_energy_eV_per_atom": -1.48, "structure_is_from": "the Materials Project"}, {"formula": "TlCl", "space_group": "Pm-3m", "share_of_atoms": 0.267, "formation_energy_eV_per_atom": -1.158, "structure_is_from": "the Materials Project"}], "energy_above_that_mixture_meV_per_atom": 39}, "notes_on_the_results": {"notes": ["Through its 6 Cl, Na shares edges with 4 Na, 4 Tl and 2 Mn, and corners with 6 Tl. Through its 6 Cl, Tl shares edges with 4 Na, 4 Tl and 2 Mn, and corners with 6 Na. Through its 6 Cl, Mn shares edges with 6 Na and 6 Tl.", "The magnetic order is undecided, since the lowest states are too close to rank with confidence. The spins lie 8.0 Å or more apart and hardly couple, so they would be paramagnetic at all but the lowest temperatures.", "Occupations of the d shells' natural orbitals, out of 1 for each spin, with U = 1.7 eV on Mn: Mn, majority 1.00 × 5 and minority 0.09 × 2, 0.02 × 3.", "Its band edges weren't searched for again with spin–orbit coupling, so its gap with that may be too wide."]}, "run_times": {"relaxation_and_ground_state": ["The learned potential PET-OMat, first guess at the structure, which DFT may not use (15 atoms): 12 s on 4 vCPUs (Intel Xeon).", "Our DFT code, r²SCAN+U+rVV10 single point, 3 runs (15 atoms, spin-polarised): from 12 s (16 k-points, light settings) to 20 s (32 k-points, light settings) on 4 vCPUs (Intel Xeon), summing to 49 s.", "Our DFT code, r²SCAN+U+rVV10 single point, 3 runs (30 atoms, spin-polarised, light settings): from 8 s (16 k-points) to 13 s (8 k-points) on 16 vCPUs, summing to 31 s.", "Our DFT code, r²SCAN+U+rVV10 relaxation, 4 runs (spin-polarised): from 11 s (15 atoms, 100 k-points, 2 steps) to 30 s (30 atoms, 64 k-points, 2 steps) on 16 vCPUs, summing to 70 s.", "Our DFT code, r²SCAN+U+rVV10 single point with band energies, 3 runs (30 atoms, spin-polarised): from 21 s (8 k-points, bands at 13 k-points) to 70 s (64 k-points, bands at 58 k-points) on 16 vCPUs, summing to 2.0 min.", "Our DFT code, r²SCAN+U+rVV10+SOC single point with band energies (30 atoms, 8 k-points, bands at 13 k-points): 61 s on 16 vCPUs (Intel Xeon).", "Together these used 80 vCPU-minutes."]}}